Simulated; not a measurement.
{"formula": "NpV2PoO8", "space_group": "Imm2", "property": "magnetic ground state among collinear orders", "method": {"name": "r²SCAN", "program": "dft", "known_error": "On compounds of Ce, Yb and the actinides in our tests, it told rightly whether a magnet has a net moment or is an antiferromagnet in 29 of 41, and gave moments to 30 of 43 that have no magnetic order."}, "notes": ["The moments are spins alone, and a site's is that within a sphere whose radius is about 0.4 of its atom's shortest bond.", "A label such as V1 counts that element's sites, in the structure's order.", "The values with spin–orbit coupling rest on a further run, with no atom moved and the spins started along c. All the others leave it out. A small change in an actinide's spin doesn't show that the coupling matters little.", "One compound that might be among its lowest competing phases, V₂Po₄O₉ (structure by analogy, space group Pnma, with 120 atoms in its primitive cell), went uncalculated, so the energy above the hull may be too low.", "Nearly all the compounds of Po from which the hull is built are copies of like elements' compounds, so a missing competing phase is likelier than usual.", "A partly filled 5f shell has several states in r²SCAN, and a calculation can end in one that is up to 0.1 eV per atom above the lowest, with another gap and another ranking of the magnetic orders. An order of the 5f electrons can distort a crystal far more here than it really does: in our tests it strained a cubic one by 3.5%.", "The moments on neptunium are the spins alone, without the orbital moment, which opposes the spin and is usually as large or larger. The real moments on neptunium, and their order, may be quite different, or they may vanish.", "r²SCAN puts the filled 5f levels of neptunium too high and the empty ones too low, so the real gap may be much wider than r²SCAN's, as it was by 1.5 to 2 eV in our tests of three dioxides."], "caution": "Some of these results are doubtful; see the notes after them.", "structure": {"cell": {"a": 7.199, "b": 7.225, "c": 6.499}, "sites": [["Np", "2a", 0, 0, 0], ["V", "2a", 0, 0, 0.4987], ["V", "2b", 0, 0.5, 0.7368], ["Po", "2b", 0, 0.5, 0.2176], ["O", "4c", 0.1843, 0, 0.6783], ["O", "4c", 0.3084, 0, 0.0817], ["O", "4d", 0, 0.1817, 0.3294], ["O", "4d", 0, 0.3265, 0.9505]], "relaxed_in": "r²SCAN", "starting_structure": "a calculated one, made by putting other elements into a structure from the Materials Project or the Crystallography Open Database, with its cell estimated from like compounds, by learned potentials and a fit to DFT's volumes"}, "values": {"magnetic_order": "ferromagnetic", "kind_of_order_is_decided_in_this_method": false, "net_moment_μB_per_formula_unit": 5.0, "magnetisation_T": 0.34, "site_moments_μB": {"Np": 3.04, "V1": 0.29, "V2": 0.71, "Po": 0.03, "O2": -0.06}, "with_spin_orbit": {"sizes_of_spin_moments_μB": {"Np": 2.86, "V": {"from": 0.27, "to": 0.67}}, "net_spin_moment_μB_per_formula_unit": 4.68}, "without_it_on_the_same_k_points": {"sizes_of_spin_moments_μB": {"Np": 3.04, "V": {"from": 0.29, "to": 0.71}}, "net_spin_moment_μB_per_formula_unit": 5.0}, "list_of_orders_from_another_structure_or_filling": [{"order": "parallel spins", "energy_meV_per_magnetic_atom": 0}, {"order": "spins opposed in none of the Np–V2 pairs at 3.91 Å and all at 4.00 Å", "energy_meV_per_magnetic_atom": 3.6}, {"order": "spins opposed in all of the Np–V2 pairs at 3.91 Å and all at 4.00 Å", "energy_meV_per_magnetic_atom": 32}, {"order": "spins opposed in all of the Np–V2 pairs at 3.91 Å and none at 4.00 Å", "energy_meV_per_magnetic_atom": 47}]}, "ground_state": {"method": "r²SCAN", "program": "dft", "energy_above_hull_meV_per_atom": 74}, "notes_on_the_results": {"notes": ["By their coarse meshes of k-points, the list's energies can be several meV off.", "The runs in the list of orders had another structure, spin state or filling of the orbitals than the ground state, so their energies don't measure the coupling of its spins.", "The crystal's relaxation began in space group I-4m2 with 12 atoms in the primitive cell, and didn't keep that symmetry.", "The magnetic order is undecided, since the lowest states are too close to rank with confidence. One of them has opposed spins and no net moment, and the values are for another. The pairs that O bridges at over 140° are Np–O–V at 3.91 Å (157°).", "This is the lowest state found from 23 collinear starts. The list's distances and energies, per magnetic atom, are from rougher runs with fewer k-points, on one structure close to the final one. With the two compared states relaxed and with the full k-points, the best other state lies 3.6 meV per magnetic atom higher. The atoms that count as magnetic here are all of the Np and half of the V.", "The starting structure's symmetry leaves electrons in a partly filled degenerate level, so strains that split it were tried too, and led to this state.", "Parallel spins gain 168 meV per magnetic atom on leaving the crystal's symmetry, under which the electrons share a degenerate level's orbitals equally. That comes from filling some of those orbitals rather than others, together with the distortion, and mostly from the filling if the atoms hardly move."]}}